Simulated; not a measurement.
{"formula": "CsNaThO3", "space_group": "P2_1/m", "property": "electric field gradients and quadrupole couplings", "method": {"name": "r²SCAN", "program": "dft", "known_error": "In our tests on 74 crystals, 83 quadrupole couplings of various elements lay typically 10% from the measured ones, and within 25% four times in five, though small ones can be far off."}, "notes": ["The gradients are for atoms at rest. Vzz is the tensor's principal value of largest size. A coupling is the size of eQVzz/h, for the isotope's tabulated quadrupole moment Q (Stone, IAEA, INDC(NDS)-0833, 2021). A site's number counts its element's sites in the structure's order.", "Spin–orbit coupling is left out, which can move the gradients at and beside Th. In our tests it moved some heavy elements' by next to nothing, and Bi's in Bi₂Se₃ by over half.", "We haven't compared a gradient at Th with measurement, so the known error doesn't cover it.", "The remaining notes are on the crystal's structure and ground state.", "The gap in r²SCAN is typically 20 to 30% too narrow, by our tests.", "With spin–orbit coupling a gap in r²SCAN is usually too narrow, so it needn't be nearer the real one than the gap without."], "caution": "Some of these results are doubtful; see the notes after them.", "values": {"sites": {"Cs": {"Vzz_1e21_V_per_m2": -21.7, "asymmetry": 0.02, "isotope": "133Cs", "quadrupole_coupling_size_MHz": 1.8, "highest_NQR_line_MHz": 0.385}, "Na": {"Vzz_1e21_V_per_m2": -2.1, "asymmetry": 0.57, "Vzz_axis": "towards a neighbouring O", "isotope": "23Na", "quadrupole_coupling_size_MHz": 5.27, "highest_NQR_line_MHz": 2.78}, "Th": {"Vzz_1e21_V_per_m2": 60.0, "asymmetry": 0.39, "isotope": "229Th", "quadrupole_coupling_size_MHz": 4511, "highest_NQR_line_MHz": 1316}, "O1": {"Vzz_1e21_V_per_m2": 2.15, "asymmetry": 0.91, "isotope": "17O", "quadrupole_coupling_size_MHz": 1.33, "highest_NQR_line_MHz": 0.357}, "O2": {"Vzz_1e21_V_per_m2": -0.78, "asymmetry": 0.8, "isotope": "17O", "quadrupole_coupling_size_MHz": 0.481, "highest_NQR_line_MHz": 0.132}, "O3": {"Vzz_1e21_V_per_m2": -1.09, "asymmetry": 0.82, "isotope": "17O", "quadrupole_coupling_size_MHz": 0.672, "highest_NQR_line_MHz": 0.183}}}, "structure": {"cell": {"a": 7.368, "b": 3.763, "c": 9.802, "beta": 108.21}, "sites": [["Cs", "2e", 0.1348, 0.25, 0.1943], ["Na", "2e", 0.8462, 0.25, 0.4514], ["Th", "2e", 0.373, 0.25, 0.8299], ["O", "2e", 0.0819, 0.25, 0.6706], ["O", "2e", 0.5517, 0.25, 0.2766], ["O", "2e", 0.6724, 0.25, 0.0236]], "relaxed_in": "r²SCAN", "starting_structure": "a calculated one from the Alexandria database"}, "ground_state": {"method": "r²SCAN", "program": "dft", "energy_above_hull_meV_per_atom": 64, "magnetic_order": "none"}, "notes_on_the_results": {"notes": ["Where the asymmetry is near 1, Vzz's sign and axis say little."]}, "run_times": {"this_property": ["r²SCAN single point with electric field gradients (12 atoms, 140 k-points): 28 s on 4 vCPUs (Intel Xeon)."]}}